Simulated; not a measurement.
{"material": "amorphous SiO₂/largely crystalline HfO₂ with an oxide layer of 75% Ti and 25% Ta", "family": "dipole layers between amorphous silica and largely crystalline hafnia", "design": {"dopant": "Ti", "codopant": "Ta", "share": 25}, "added_cations_1e14_per_cm2": {"Ta": 1.81, "Ti": 5.44}, "method": "Learned potentials made this structure. NEP89 quenched the two films, and PET-MAD relaxed them, and then, with every mass set to 25 u, melted the middle of the stack at 5000 K, held it at 3200 K for 4.5 ps, cooled it to 1400 K in 9 ps and then to 100 K, and relaxed it. r²SCAN at 500 eV (PAW, Γ point, dipole correction) then relaxed it for up to 12 steps, towards 0.12 eV/Å. Atoms tagged 0 stayed where the potentials put them, and those tagged 2 moved as one body. The undoped stacks' and crystalline oxides' values were calculated beforehand in the DFT code, with the same PAW files. A threshold shift is the vacuum step of a blank, which is the same stack with a layer of HfO₂, less this stack's.", "check_against_measurements": "This method missed its check: for six elements, differences between mean shifts were 0.32 V off, where 0.25 was allowed and predicting no change gives 0.44. That supports a large change's direction, and not its size. The other quantities are unchecked. Measured with Ti alone, in other stacks: about +0.25 V for 1 nm of its oxide (Maeng et al., Applied Physics Letters 96, 082905, 2010).", "limits": "There is no silicon channel, gate metal or fixed charge, and the layer was put at the interface by hand. The potentials have no explicit long-range electrostatics. PET-MAD's energies favour large dipoles more than r²SCAN's do, so it probably exaggerates differences between layers. The slab's free faces can set its gap. The melt's height is fixed by an assumed volume for each oxide, which the added thickness mostly repeats.", "note": "This is one small glass. Its step scatters from glass to glass by 0.6 to 1.2 V, depending on the layer, so only the mean of many is a prediction. A state's shares are as the DFT code divides it among the atoms, and another division would give other shares.", "zero_of_the_shifts": "The blank only adds HfO₂ to HfO₂, which should shift nothing, yet its vacuum step lies 0.26 ± 0.05 V from that of the stack with no layer, for an unknown cause. So the zero of these shifts is unsure by about that much, and those from the blank were mostly more negative than the measured ones.", "threshold_shift_of_all_cells_V": {"mean": -0.002, "standard_error": 0.066, "cells": 128, "mean_from_the_stack_with_no_layer": 0.263}, "r2SCAN": {"vacuum_step_hafnia_less_silica_eV": -1.766, "slab_gap_eV": 3.407, "highest_filled_state_shares": {"O": 0.95, "Si": 0.0, "Hf": 0.03, "Ti": 0.02, "Ta": 0.0}, "lowest_empty_state_shares": {"O": 0.21, "Si": 0.0, "Hf": 0.04, "Ti": 0.7, "Ta": 0.05}, "threshold_shift_V": 0.476, "largest_force_left_eV_per_angstrom": 0.119, "dopants": {"Ta": {"effective_coordination_number": 5.3, "oxygen_bond_angstrom": 1.966, "share_of_its_oxygens_on_Si": 0.09, "share_of_its_oxygens_on_Hf": 0.91}, "Ti": {"effective_coordination_number": 4.28, "oxygen_bond_angstrom": 1.863, "share_of_its_oxygens_on_Si": 0.21, "share_of_its_oxygens_on_Hf": 0.75}}, "Si_O_Si_bridges": 44, "oxygens_on_one_Si": 8, "O_O_bonds": 0}, "structure_from_the_learned_potentials": {"cell_angstrom": [10.5, 10.5, 29.0], "elements": "O O O Si O Si Si Si Si O O O Si O O Si O O Si O Si O O Si O Si O Si O Si O O O O O Si O O Si O Si O O O O O O Si O O O O O O O Si O Si Si Si Si O Si O O O O O Si O O O O Hf O Hf Hf O O O O O O O O O Hf Hf O O O Hf O Hf O O O O Hf O Hf O O O Hf O Hf Hf O O O O Hf Hf Hf O Hf Hf O Hf O O O Hf Hf Hf O O O Hf O Hf O O O O O O O O Hf O O O O O Ti O Ti O Ti Ta O O O O O Ta Ti O O Ti O O Ti O O O O", "tags": "1010011110010111110000110000100011111101010100100001000111101011010101002212212212222111212111222221221121112122122111121111221212211121211112221111111111111111111111111", "positions_angstrom": [[3.355, 5.57, 9.666], [8.64, 5.703, 7.514], [2.266, 9.837, 9.133], [5.654, 4.928, 6.704], [6.681, 10.021, 8.814], [5.894, 0.898, 9.12], [0.874, 4.405, 12.138], [4.422, 6.538, 10.432], [1.898, 4.979, 9.227], [6.353, 4.644, 8.151], [8.553, 8.902, 7.396], [3.446, 6.22, 15.297], [1.719, 0.686, 8.495], [8.068, 0.24, 12.025], [7.781, 6.624, 11.922], [9.385, 9.964, 11.45], [4.524, 0.518, 9.942], [0.195, 0.393, 11.875], [2.967, 1.622, 5.926], [2.766, 3.223, 5.615], [8.082, 9.222, 8.893], [2.188, 3.916, 7.984], [7.777, 7.736, 9.556], [1.276, 1.522, 11.349], [8.873, 7.211, 5.367], [7.969, 4.474, 8.361], [9.904, 9.843, 5.355], [2.728, 4.519, 6.569], [10.13, 5.388, 12.257], [0.227, 0.651, 5.896], [0.451, 7.987, 6.737], [4.494, 1.259, 5.433], [7.348, 2.649, 12.702], [9.206, 9.938, 9.825], [8.226, 4.974, 9.875], [2.819, 8.352, 9.334], [1.227, 1.622, 9.74], [5.895, 5.978, 10.337], [8.563, 2.838, 5.973], [2.812, 1.31, 11.791], [8.208, 5.837, 5.943], [6.773, 1.749, 10.225], [2.876, 1.287, 7.52], [5.451, 0.813, 12.318], [8.455, 3.114, 7.587], [5.592, 3.574, 5.839], [0.679, 2.718, 12.351], [9.53, 8.482, 6.183], [0.432, 0.506, 7.512], [6.58, 5.996, 5.896], [1.726, 0.815, 5.234], [1.984, 7.88, 10.681], [4.114, 5.325, 6.83], [0.811, 6.047, 8.523], [7.326, 1.817, 5.558], [7.46, 6.364, 10.381], [3.587, 9.399, 12.09], [4.101, 0.334, 11.54], [2.81, 7.94, 12.128], [1.43, 6.865, 7.271], [6.907, 1.369, 11.824], [1.761, 5.754, 6.12], [7.715, 3.335, 14.123], [1.311, 4.323, 10.566], [8.563, 4.352, 5.288], [9.314, 3.088, 14.483], [5.712, 1.647, 7.672], [4.367, 8.029, 9.718], [5.797, 2.002, 6.101], [9.672, 8.536, 12.094], [2.737, 7.598, 7.901], [9.898, 2.016, 5.592], [8.228, 3.056, 21.953], [9.702, 10.055, 23.337], [10.425, 5.672, 14.958], [9.703, 3.055, 23.337], [1.864, 8.305, 22.234], [0.627, 2.086, 16.096], [0.497, 4.803, 23.705], [2.977, 6.555, 21.95], [1.442, 5.15, 20.064], [5.698, 6.557, 21.756], [8.556, 1.307, 23.766], [3.305, 4.805, 23.764], [8.226, 6.558, 21.953], [5.144, 2.323, 17.447], [10.234, 4.041, 16.17], [7.513, 6.32, 15.686], [0.497, 8.306, 23.708], [3.336, 5.905, 18.164], [5.697, 10.056, 21.756], [6.73, 8.617, 18.063], [1.67, 4.64, 16.398], [8.724, 2.843, 19.461], [0.451, 3.055, 21.749], [5.745, 1.305, 23.713], [2.979, 3.056, 21.949], [8.557, 8.308, 23.766], [4.451, 3.054, 23.34], [1.939, 0.952, 20.079], [7.114, 1.307, 22.241], [3.304, 1.306, 23.763], [0.328, 6.368, 17.996], [8.496, 7.483, 17.186], [7.116, 4.806, 22.24], [3.477, 8.315, 16.925], [4.117, 6.619, 19.93], [3.528, 10.223, 19.734], [0.448, 10.054, 21.75], [4.239, 4.745, 20.401], [0.449, 6.556, 21.751], [8.558, 4.808, 23.765], [10.198, 6.145, 19.885], [7.112, 8.307, 22.243], [1.866, 4.804, 22.234], [10.158, 8.271, 19.52], [2.216, 9.668, 16.127], [9.066, 10.05, 19.986], [2.986, 0.445, 17.787], [4.448, 10.055, 23.34], [6.061, 7.604, 16.26], [3.99, 0.117, 15.492], [2.764, 3.099, 18.588], [0.108, 1.318, 14.324], [1.865, 1.306, 22.233], [9.702, 6.556, 23.337], [7.493, 8.664, 20.004], [5.746, 4.805, 23.71], [4.542, 1.296, 20.29], [4.449, 6.554, 23.34], [5.7, 3.055, 21.755], [1.216, 1.604, 18.29], [2.908, 8.292, 20.162], [8.434, 7.469, 14.398], [3.304, 8.305, 23.762], [0.705, 10.002, 17.537], [0.496, 1.306, 23.705], [8.288, 2.197, 17.514], [8.335, 4.684, 16.789], [7.368, 4.887, 14.228], [4.713, 3.042, 19.565], [2.976, 10.056, 21.95], [8.225, 10.056, 21.953], [5.744, 8.305, 23.715], [7.715, 1.211, 20.195], [6.686, 3.586, 19.009], [1.914, 4.699, 18.206], [5.758, 5.075, 16.585], [9.235, 6.931, 12.9], [6.931, 2.523, 15.349], [1.735, 6.085, 14.605], [6.663, 3.543, 17.032], [1.888, 7.581, 13.4], [8.653, 9.86, 17.923], [1.434, 10.465, 14.481], [5.16, 9.843, 18.495], [0.912, 7.993, 16.012], [10.264, 8.187, 17.479], [8.167, 0.603, 16.548], [3.961, 6.783, 11.97], [0.124, 3.508, 18.252], [4.807, 0.509, 16.95], [9.091, 0.296, 15.055], [5.585, 7.12, 18.759], [4.359, 6.793, 16.709], [1.951, 4.804, 13.279], [10.046, 1.253, 19.386], [6.572, 10.32, 16.512], [8.824, 4.784, 20.084]]}, "structure_after_r2SCAN": {"cell_angstrom": [10.5, 10.5, 29.0], "elements": "O O O Si O Si Si Si Si O O O Si O O Si O O Si O Si O O Si O Si O Si O Si O O O O O Si O O Si O Si O O O O O O Si O O O O O O O Si O Si Si Si Si O Si O O O O O Si O O O O Hf O Hf Hf O O O O O O O O O Hf Hf O O O Hf O Hf O O O O Hf O Hf O O O Hf O Hf Hf O O O O Hf Hf Hf O Hf Hf O Hf O O O Hf Hf Hf O O O Hf O Hf O O O O O O O O Hf O O O O O Ti O Ti O Ti Ta O O O O O Ta Ti O O Ti O O Ti O O O O", "tags": "1010011110010111110000110000100011111101010100100001000111101011010101002212212212222111212111222221221121112122122111121111221212211121211112221111111111111111111111111", "positions_angstrom": [[3.393, 5.586, 9.646], [8.64, 5.703, 7.514], [2.285, 9.853, 9.134], [5.654, 4.928, 6.704], [6.681, 10.021, 8.814], [5.917, 0.909, 9.11], [0.933, 4.463, 12.107], [4.459, 6.558, 10.408], [1.932, 4.998, 9.21], [6.353, 4.644, 8.151], [8.553, 8.902, 7.396], [3.554, 6.431, 15.132], [1.719, 0.686, 8.495], [8.086, 0.262, 11.994], [7.859, 6.672, 11.896], [9.413, 10.02, 11.403], [4.552, 0.543, 9.937], [0.201, 0.48, 11.83], [2.967, 1.622, 5.926], [2.766, 3.223, 5.615], [8.082, 9.222, 8.893], [2.188, 3.916, 7.984], [7.792, 7.739, 9.542], [1.32, 1.565, 11.312], [8.873, 7.211, 5.367], [7.969, 4.474, 8.361], [9.904, 9.843, 5.355], [2.728, 4.519, 6.569], [10.168, 5.409, 12.175], [0.227, 0.651, 5.896], [0.451, 7.987, 6.737], [4.494, 1.259, 5.433], [7.438, 2.726, 12.612], [9.213, 9.978, 9.784], [8.24, 4.969, 9.873], [2.856, 8.372, 9.308], [1.243, 1.658, 9.712], [5.93, 5.99, 10.349], [8.563, 2.838, 5.973], [2.848, 1.352, 11.758], [8.208, 5.837, 5.943], [6.809, 1.778, 10.188], [2.876, 1.287, 7.52], [5.495, 0.89, 12.304], [8.455, 3.114, 7.587], [5.592, 3.574, 5.839], [0.759, 2.772, 12.329], [9.53, 8.482, 6.183], [0.432, 0.506, 7.512], [6.58, 5.996, 5.896], [1.726, 0.815, 5.234], [2.027, 7.899, 10.649], [4.114, 5.325, 6.83], [0.811, 6.047, 8.523], [7.326, 1.817, 5.558], [7.497, 6.372, 10.376], [3.642, 9.446, 12.067], [4.15, 0.389, 11.53], [2.859, 7.997, 12.078], [1.43, 6.865, 7.271], [6.954, 1.419, 11.787], [1.761, 5.754, 6.12], [7.825, 3.482, 13.991], [1.387, 4.329, 10.554], [8.563, 4.352, 5.288], [9.424, 3.27, 14.364], [5.712, 1.647, 7.672], [4.405, 8.041, 9.677], [5.797, 2.002, 6.101], [9.769, 8.587, 11.991], [2.737, 7.598, 7.901], [9.898, 2.016, 5.592], [8.393, 3.326, 21.751], [9.866, 10.325, 23.135], [10.429, 5.889, 14.829], [9.868, 3.325, 23.135], [2.029, 8.575, 22.032], [0.768, 2.299, 15.977], [0.662, 5.073, 23.503], [3.142, 6.825, 21.748], [1.582, 5.426, 19.872], [5.863, 6.827, 21.554], [8.721, 1.576, 23.564], [3.47, 5.075, 23.562], [8.391, 6.828, 21.751], [5.27, 2.569, 17.317], [10.317, 4.244, 16.043], [7.635, 6.53, 15.538], [0.662, 8.576, 23.506], [3.445, 6.167, 17.969], [5.862, 10.325, 21.554], [6.842, 8.866, 17.863], [1.741, 4.91, 16.225], [8.875, 3.106, 19.299], [0.616, 3.324, 21.547], [5.91, 1.575, 23.51], [3.144, 3.325, 21.747], [8.722, 8.577, 23.564], [4.616, 3.324, 23.138], [2.096, 1.225, 19.899], [7.279, 1.576, 22.039], [3.469, 1.576, 23.561], [0.433, 6.615, 17.831], [8.597, 7.726, 17.025], [7.281, 5.076, 22.037], [3.649, 8.569, 16.74], [4.234, 6.879, 19.728], [3.68, 10.486, 19.552], [0.613, 10.324, 21.548], [4.371, 5.013, 20.208], [0.614, 6.826, 21.549], [8.722, 5.078, 23.563], [10.313, 6.419, 19.71], [7.277, 8.576, 22.041], [2.031, 5.073, 22.032], [10.268, 8.522, 19.35], [2.347, 9.88, 15.986], [9.186, 10.315, 19.774], [3.113, 0.685, 17.611], [4.613, 10.325, 23.138], [6.185, 7.827, 16.071], [4.084, 0.394, 15.311], [2.901, 3.359, 18.402], [0.245, 1.502, 14.216], [2.03, 1.576, 22.031], [9.867, 6.826, 23.135], [7.619, 8.925, 19.81], [5.911, 5.074, 23.508], [4.684, 1.554, 20.131], [4.614, 6.824, 23.138], [5.865, 3.324, 21.553], [1.356, 1.848, 18.121], [3.037, 8.558, 19.968], [8.519, 7.682, 14.257], [3.469, 8.575, 23.56], [0.84, 10.214, 17.396], [0.661, 1.576, 23.503], [8.443, 2.462, 17.354], [8.449, 4.922, 16.67], [7.474, 5.033, 14.111], [4.862, 3.294, 19.417], [3.141, 10.325, 21.748], [8.39, 10.326, 21.751], [5.909, 8.575, 23.513], [7.85, 1.475, 20.0], [6.83, 3.835, 18.852], [2.045, 4.944, 18.053], [5.864, 5.295, 16.429], [9.342, 7.004, 12.829], [7.068, 2.681, 15.248], [1.786, 6.218, 14.542], [6.786, 3.776, 16.888], [1.894, 7.671, 13.318], [8.764, 10.126, 17.724], [1.541, 10.628, 14.333], [5.299, 10.11, 18.318], [1.038, 8.206, 15.866], [10.37, 8.426, 17.306], [8.248, 0.874, 16.358], [3.998, 6.83, 11.943], [0.257, 3.768, 18.102], [4.925, 0.77, 16.757], [9.202, 0.504, 14.914], [5.71, 7.369, 18.572], [4.488, 7.014, 16.511], [1.989, 4.881, 13.257], [10.187, 1.508, 19.209], [6.671, 10.547, 16.314], [8.948, 5.053, 19.921]]}, "run_times": ["melt and quench of 2 cells with the learned potential PET-MAD, 64 runs (169 atoms): 2,321 to 8,262 s each on 4 vCPUs (AMD EPYC, Intel Xeon).", "r²SCAN relaxation, 128 runs (169 atoms): 108 to 1,834 s each on 16 vCPUs (AMD EPYC, Intel Xeon).", "HSE06 single point, 4 runs (169 atoms): 456 to 996 s each on 16 vCPUs (AMD EPYC, Intel Xeon)."]}